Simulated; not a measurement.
{"material": "amorphous SiO₂/largely crystalline HfO₂ with an oxide layer of 75% Ta and 25% P", "family": "dipole layers between amorphous silica and largely crystalline hafnia", "design": {"dopant": "Ta", "codopant": "P", "share": 25}, "added_cations_1e14_per_cm2": {"P": 1.81, "Ta": 5.44}, "method": "Learned potentials made this structure. NEP89 quenched the two films, and PET-MAD relaxed them, and then, with every mass set to 25 u, melted the middle of the stack at 5000 K, held it at 3200 K for 4.5 ps, cooled it to 1400 K in 9 ps and then to 100 K, and relaxed it. r²SCAN at 500 eV (PAW, Γ point, dipole correction) then relaxed it for up to 12 steps, towards 0.12 eV/Å. Atoms tagged 0 stayed where the potentials put them, and those tagged 2 moved as one body. The undoped stacks' and crystalline oxides' values were calculated beforehand in the DFT code, with the same PAW files. A threshold shift is the vacuum step of a blank, which is the same stack with a layer of HfO₂, less this stack's. In trials with P alone, no chain of bonds joined the silica to the hafnia in 3 of 16 cells. The shift of such a cell is that of two separate faces with the oxide between them, and not of a bonded gate stack.", "check_against_measurements": "This method missed its check: for six elements, differences between mean shifts were 0.32 V off, where 0.25 was allowed and predicting no change gives 0.44. That supports a large change's direction, and not its size. The other quantities are unchecked.", "limits": "There is no silicon channel, gate metal or fixed charge, and the layer was put at the interface by hand. The potentials have no explicit long-range electrostatics. PET-MAD's energies favour large dipoles more than r²SCAN's do, so it probably exaggerates differences between layers. The slab's free faces can set its gap. The melt's height is fixed by an assumed volume for each oxide, which the added thickness mostly repeats.", "note": "This is one small glass. Its step scatters from glass to glass by 0.6 to 1.2 V, depending on the layer, so only the mean of many is a prediction. A state's shares are as the DFT code divides it among the atoms, and another division would give other shares.", "zero_of_the_shifts": "The blank only adds HfO₂ to HfO₂, which should shift nothing, yet its vacuum step lies 0.26 ± 0.05 V from that of the stack with no layer, for an unknown cause. So the zero of these shifts is unsure by about that much, and those from the blank were mostly more negative than the measured ones. This layer's mean shift is negative from the blank and positive from the stack with no layer, so the calculation doesn't show which way it moves a threshold.", "threshold_shift_of_all_cells_V": {"mean": -0.209, "standard_error": 0.077, "cells": 125, "mean_from_the_stack_with_no_layer": 0.042}, "r2SCAN": {"vacuum_step_hafnia_less_silica_eV": -1.17, "slab_gap_eV": 3.623, "highest_filled_state_shares": {"O": 0.96, "Si": 0.0, "Hf": 0.03, "P": 0.0, "Ta": 0.01}, "lowest_empty_state_shares": {"O": 0.36, "Si": 0.0, "Hf": 0.06, "P": 0.0, "Ta": 0.57}, "threshold_shift_V": -0.726, "largest_force_left_eV_per_angstrom": 0.089, "dopants": {"P": {"effective_coordination_number": 3.78, "oxygen_bond_angstrom": 1.533, "share_of_its_oxygens_on_Si": 0.29, "share_of_its_oxygens_on_Hf": 0.29}, "Ta": {"effective_coordination_number": 4.73, "oxygen_bond_angstrom": 1.932, "share_of_its_oxygens_on_Si": 0.19, "share_of_its_oxygens_on_Hf": 0.58}}, "Si_O_Si_bridges": 44, "oxygens_on_one_Si": 8, "O_O_bonds": 0}, "structure_from_the_learned_potentials": {"cell_angstrom": [10.5, 10.5, 30.0], "elements": "O O O O Si Si O Si Si Si Si O O Si O O O O Si O O O Si O O O Si Si O Si Si Si Si O O O O Si O O O Si O Si O O O O Si O O O O O O Si Si O Si O O O O O Si O O O O Si O O Hf O O O O O O O O O O O O O O Hf O Hf O Hf O O Hf O O O O O Hf Hf O Hf O O O O O Hf O Hf Hf Hf O Hf O Hf O Hf O O O O O O Hf Hf Hf O Hf O O O Hf Hf Hf O O O O Hf Hf O O O O O P O Ta O Ta O Ta O P O O Ta O Ta O O O O O O O O O Ta", "tags": "1110011010111111010010010010010001010111011110111000001101001110101001011121111211222112221122121211212122222221122212121212111222121121211211121111111111111111111111111111", "positions_angstrom": [[1.816, 3.707, 11.005], [1.803, 8.202, 11.984], [0.222, 6.545, 13.408], [1.158, 9.436, 7.362], [10.282, 9.322, 8.169], [6.679, 5.576, 12.655], [5.528, 0.538, 12.573], [3.871, 9.848, 6.677], [2.164, 3.253, 12.502], [7.702, 5.45, 6.628], [4.199, 0.025, 9.541], [3.968, 7.281, 10.715], [0.822, 6.121, 10.813], [9.385, 6.314, 14.307], [4.159, 8.456, 13.045], [8.966, 2.45, 12.571], [6.388, 6.367, 6.429], [3.678, 2.586, 12.537], [8.786, 3.986, 9.021], [4.925, 8.612, 6.507], [10.351, 4.312, 9.234], [4.45, 1.598, 8.998], [5.206, 7.167, 7.19], [7.873, 9.893, 11.365], [5.641, 7.363, 8.755], [8.546, 9.056, 5.589], [3.366, 8.484, 11.653], [4.771, 2.083, 7.485], [7.656, 3.997, 5.894], [1.186, 4.797, 9.967], [1.164, 9.407, 5.751], [3.706, 4.853, 8.085], [9.131, 0.048, 5.992], [4.744, 5.034, 9.364], [3.899, 6.18, 7.149], [8.208, 3.915, 10.486], [9.299, 10.493, 7.621], [7.732, 2.999, 11.701], [6.632, 8.403, 14.489], [2.07, 5.494, 16.545], [9.624, 7.906, 7.708], [9.472, 9.581, 11.222], [2.039, 4.487, 13.564], [10.115, 1.451, 13.144], [5.714, 10.143, 10.027], [0.422, 7.996, 5.343], [3.356, 9.951, 10.835], [6.395, 6.197, 11.151], [5.217, 6.461, 10.049], [3.931, 3.467, 7.253], [6.352, 2.299, 7.353], [4.395, 0.877, 6.442], [0.125, 0.099, 5.285], [2.744, 9.601, 5.492], [9.886, 4.997, 15.22], [4.53, 1.508, 13.374], [9.46, 7.758, 6.072], [9.682, 8.06, 11.701], [7.792, 2.586, 6.699], [8.871, 6.288, 5.852], [6.761, 3.942, 12.573], [6.966, 1.804, 10.95], [8.104, 6.028, 13.363], [8.246, 1.367, 5.709], [6.535, 0.289, 11.256], [8.867, 2.793, 7.91], [5.389, 2.253, 14.628], [2.251, 5.004, 8.784], [7.91, 5.144, 8.234], [0.538, 7.215, 11.959], [3.472, 9.816, 8.265], [10.224, 9.595, 9.764], [9.997, 1.209, 16.67], [0.318, 4.0, 18.828], [1.488, 9.475, 24.712], [5.571, 9.46, 20.839], [0.346, 9.526, 20.515], [6.31, 0.427, 16.094], [5.743, 4.544, 19.026], [6.731, 5.976, 24.715], [3.051, 9.558, 21.01], [8.337, 4.144, 19.139], [1.803, 7.724, 22.895], [9.546, 9.48, 24.662], [9.542, 5.984, 24.67], [8.404, 9.416, 21.11], [2.916, 0.908, 19.114], [5.583, 0.727, 24.284], [4.333, 4.234, 22.702], [8.175, 5.98, 23.193], [6.087, 7.301, 19.678], [4.127, 7.786, 20.374], [4.333, 0.727, 22.697], [7.059, 4.229, 22.899], [9.678, 4.279, 20.642], [7.058, 0.728, 22.899], [3.539, 5.937, 21.085], [4.289, 5.987, 24.66], [8.597, 6.04, 21.108], [8.143, 0.648, 19.225], [5.587, 4.228, 24.287], [4.449, 0.646, 20.5], [7.057, 7.729, 22.902], [4.358, 4.141, 20.508], [1.806, 0.727, 22.895], [9.585, 0.728, 22.709], [9.545, 2.478, 24.664], [6.732, 9.479, 24.715], [1.804, 4.231, 22.89], [2.921, 9.476, 23.179], [4.29, 9.479, 24.652], [9.64, 0.727, 20.58], [1.816, 9.64, 19.116], [0.34, 0.726, 24.29], [9.584, 4.231, 22.71], [5.583, 7.728, 24.288], [9.114, 9.916, 16.852], [0.341, 4.227, 24.291], [6.465, 8.504, 17.602], [0.338, 7.725, 24.293], [0.542, 5.867, 20.474], [1.487, 5.973, 24.713], [3.963, 6.453, 18.556], [1.488, 2.48, 24.706], [6.01, 2.772, 17.084], [3.129, 2.497, 21.053], [7.118, 2.44, 19.098], [2.924, 5.978, 23.182], [8.173, 9.478, 23.191], [4.29, 2.479, 24.651], [1.677, 2.486, 19.476], [6.732, 2.478, 24.711], [0.375, 0.954, 18.702], [0.411, 3.172, 16.485], [8.175, 2.478, 23.19], [9.94, 7.57, 20.68], [2.922, 2.48, 23.177], [5.608, 2.402, 20.456], [8.326, 2.478, 20.994], [9.586, 7.725, 22.709], [10.335, 6.19, 17.741], [1.812, 5.854, 18.69], [7.087, 9.295, 19.553], [4.332, 7.727, 22.699], [1.649, 0.658, 16.2], [5.428, 5.973, 13.561], [3.353, 0.71, 14.269], [9.816, 1.17, 14.691], [5.6, 1.761, 16.086], [5.294, 6.461, 16.25], [5.074, 9.647, 17.211], [2.004, 7.655, 19.619], [5.816, 6.214, 18.03], [0.366, 2.434, 20.932], [9.247, 4.508, 17.431], [10.206, 0.143, 12.195], [2.811, 1.346, 15.59], [4.088, 1.2, 16.574], [3.869, 9.113, 18.577], [5.105, 7.605, 14.57], [8.629, 2.576, 17.264], [9.682, 8.168, 17.167], [7.711, 5.545, 17.202], [8.863, 8.067, 18.945], [1.072, 2.178, 13.037], [0.902, 8.72, 17.494], [4.144, 8.907, 15.812], [9.282, 7.484, 15.422], [2.865, 4.117, 19.109], [2.714, 2.849, 15.434], [5.746, 0.429, 18.756], [1.33, 4.36, 15.364]]}, "structure_after_r2SCAN": {"cell_angstrom": [10.5, 10.5, 30.0], "elements": "O O O O Si Si O Si Si Si Si O O Si O O O O Si O O O Si O O O Si Si O Si Si Si Si O O O O Si O O O Si O Si O O O O Si O O O O O O Si Si O Si O O O O O Si O O O O Si O O Hf O O O O O O O O O O O O O O Hf O Hf O Hf O O Hf O O O O O Hf Hf O Hf O O O O O Hf O Hf Hf Hf O Hf O Hf O Hf O O O O O O Hf Hf Hf O Hf O O O Hf Hf Hf O O O O Hf Hf O O O O O P O Ta O Ta O Ta O P O O Ta O Ta O O O O O O O O O Ta", "tags": "1110011010111111010010010010010001010111011110111000001101001110101001011121111211222112221122121211212122222221122212121212111222121121211211121111111111111111111111111111", "positions_angstrom": [[1.78, 3.538, 10.878], [1.845, 8.145, 11.99], [0.27, 6.401, 13.364], [1.158, 9.436, 7.362], [10.282, 9.322, 8.169], [6.676, 5.431, 12.556], [5.58, 0.435, 12.45], [3.871, 9.848, 6.677], [2.19, 3.104, 12.364], [7.702, 5.45, 6.628], [4.212, 0.019, 9.52], [3.956, 7.221, 10.66], [0.904, 6.035, 10.827], [9.386, 6.14, 14.185], [4.252, 8.4, 12.939], [9.048, 2.466, 12.52], [6.388, 6.367, 6.429], [3.697, 2.437, 12.349], [8.786, 3.986, 9.021], [4.925, 8.612, 6.507], [10.339, 4.328, 9.211], [4.45, 1.598, 8.998], [5.206, 7.167, 7.19], [7.854, 9.673, 11.279], [5.641, 7.363, 8.755], [8.546, 9.056, 5.589], [3.393, 8.437, 11.596], [4.771, 2.083, 7.485], [7.656, 3.997, 5.894], [1.193, 4.731, 9.941], [1.164, 9.407, 5.751], [3.706, 4.853, 8.085], [9.131, 0.048, 5.992], [4.763, 4.999, 9.337], [3.899, 6.18, 7.149], [8.194, 3.882, 10.469], [9.299, 10.493, 7.621], [7.77, 2.904, 11.65], [6.704, 8.245, 14.352], [2.072, 5.357, 16.361], [9.624, 7.906, 7.708], [9.465, 9.456, 11.186], [2.091, 4.36, 13.392], [10.131, 1.376, 13.05], [5.737, 10.101, 9.915], [0.422, 7.996, 5.343], [3.388, 9.92, 10.816], [6.415, 6.119, 11.085], [5.225, 6.422, 10.017], [3.931, 3.467, 7.253], [6.352, 2.299, 7.353], [4.395, 0.877, 6.442], [0.125, 0.099, 5.285], [2.744, 9.601, 5.492], [9.863, 4.808, 15.077], [4.55, 1.387, 13.221], [9.46, 7.758, 6.072], [9.738, 7.957, 11.693], [7.792, 2.586, 6.699], [8.871, 6.288, 5.852], [6.718, 3.79, 12.487], [7.14, 1.645, 10.884], [8.128, 5.849, 13.218], [8.246, 1.367, 5.709], [6.591, 0.163, 11.158], [8.867, 2.793, 7.91], [5.397, 2.145, 14.466], [2.251, 5.004, 8.784], [7.91, 5.144, 8.234], [0.603, 7.131, 11.951], [3.472, 9.816, 8.265], [10.246, 9.523, 9.759], [10.008, 1.06, 16.526], [0.343, 3.849, 18.625], [1.528, 9.318, 24.497], [5.606, 9.328, 20.656], [0.378, 9.373, 20.293], [6.34, 0.3, 15.902], [5.783, 4.4, 18.855], [6.771, 5.819, 24.5], [3.076, 9.396, 20.79], [8.36, 4.005, 18.95], [1.843, 7.567, 22.68], [9.586, 9.322, 24.447], [9.582, 5.827, 24.455], [8.444, 9.274, 20.902], [2.938, 0.749, 18.9], [5.623, 0.57, 24.068], [4.373, 4.077, 22.487], [8.215, 5.823, 22.978], [6.101, 7.164, 19.498], [4.147, 7.627, 20.172], [4.373, 0.57, 22.482], [7.098, 4.072, 22.684], [9.713, 4.125, 20.435], [7.098, 0.571, 22.684], [3.534, 5.777, 20.87], [4.329, 5.83, 24.445], [8.646, 5.89, 20.889], [8.167, 0.508, 19.021], [5.627, 4.071, 24.072], [4.467, 0.494, 20.29], [7.097, 7.572, 22.686], [4.375, 3.99, 20.288], [1.846, 0.57, 22.68], [9.625, 0.571, 22.494], [9.585, 2.321, 24.449], [6.772, 9.322, 24.5], [1.843, 4.074, 22.674], [2.961, 9.319, 22.964], [4.33, 9.322, 24.437], [9.674, 0.569, 20.368], [1.844, 9.477, 18.89], [0.38, 0.569, 24.075], [9.624, 4.074, 22.495], [5.622, 7.571, 24.072], [9.097, 9.773, 16.683], [0.381, 4.07, 24.076], [6.504, 8.337, 17.41], [0.378, 7.568, 24.078], [0.595, 5.692, 20.292], [1.527, 5.816, 24.498], [3.985, 6.278, 18.381], [1.528, 2.323, 24.491], [6.043, 2.636, 16.91], [3.156, 2.342, 20.836], [7.152, 2.315, 18.915], [2.963, 5.821, 22.967], [8.213, 9.321, 22.976], [4.33, 2.322, 24.436], [1.705, 2.33, 19.265], [6.772, 2.321, 24.496], [0.395, 0.798, 18.506], [0.47, 3.006, 16.304], [8.215, 2.321, 22.974], [10.008, 7.402, 20.474], [2.962, 2.323, 22.962], [5.625, 2.244, 20.235], [8.358, 2.329, 20.785], [9.625, 7.568, 22.494], [10.333, 6.04, 17.578], [1.844, 5.684, 18.496], [7.113, 9.147, 19.379], [4.372, 7.57, 22.484], [1.676, 0.517, 16.027], [5.418, 5.829, 13.45], [3.381, 0.574, 14.1], [9.807, 1.042, 14.568], [5.624, 1.628, 15.913], [5.305, 6.32, 16.086], [5.13, 9.505, 17.035], [2.003, 7.498, 19.4], [5.847, 6.072, 17.855], [0.402, 2.271, 20.724], [9.261, 4.379, 17.239], [10.149, 0.079, 12.106], [2.838, 1.211, 15.421], [4.117, 1.068, 16.398], [3.9, 8.941, 18.374], [5.161, 7.489, 14.435], [8.663, 2.454, 17.062], [9.673, 8.034, 16.989], [7.708, 5.406, 17.027], [8.884, 7.914, 18.765], [1.116, 2.038, 12.953], [0.904, 8.565, 17.276], [4.174, 8.784, 15.638], [9.245, 7.317, 15.271], [2.902, 3.943, 18.88], [2.748, 2.713, 15.251], [5.763, 0.262, 18.556], [1.348, 4.213, 15.18]]}, "run_times": ["melt and quench of 2 cells with the learned potential PET-MAD, 64 runs (172 atoms): 3,131 to 8,071 s each on 4 vCPUs (AMD EPYC).", "r²SCAN relaxation, 128 runs (172 atoms): 114 to 1,486 s each on 16 vCPUs (AMD EPYC, Intel Xeon).", "HSE06 single point, 4 runs (172 atoms): 612 to 1,026 s each on 16 vCPUs (AMD EPYC, Intel Xeon)."]}